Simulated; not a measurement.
{"formula": "Sr3MgAu3", "space_group": "C2/m", "property": "electric field gradients and quadrupole couplings", "method": {"name": "r²SCAN", "program": "dft", "known_error": "These runs use's own PAW data, which differ from the ground state's."}, "notes": ["The gradients are for atoms at rest. Vzz is the tensor's principal value of largest size. A coupling is the size of eQVzz/h, for the isotope's tabulated quadrupole moment Q (Stone, IAEA, INDC(NDS)-0833, 2021). A site's number counts its element's sites in the structure's order.", "Spin–orbit coupling is left out, which can move the gradients at and beside Au. In our tests it moved some heavy elements' by next to nothing, and Bi's in Bi₂Se₃ by over half."], "caution": "Some of these results are doubtful; see the notes after them.", "values": {"sites": {"Sr1": {"Vzz_1e21_V_per_m2": 4.42, "asymmetry": 0.39, "isotope": "87Sr", "quadrupole_coupling_size_MHz": 32.6, "highest_NQR_line_MHz": 5.36}, "Sr2": {"Vzz_1e21_V_per_m2": 1.77, "asymmetry": 0.66, "isotope": "87Sr", "quadrupole_coupling_size_MHz": 13.0, "highest_NQR_line_MHz": 2.09}, "Sr3": {"Vzz_1e21_V_per_m2": 2.2, "asymmetry": 0.54, "isotope": "87Sr", "quadrupole_coupling_size_MHz": 16.2, "highest_NQR_line_MHz": 2.64}, "Mg": {"Vzz_1e21_V_per_m2": -0.25, "asymmetry": 0.41, "isotope": "25Mg", "quadrupole_coupling_size_MHz": 1.23, "highest_NQR_line_MHz": 0.356}, "Au1": {"Vzz_1e21_V_per_m2": -13.8, "asymmetry": 0.48, "Vzz_axis": "towards a neighbouring Au", "isotope": "197Au", "quadrupole_coupling_size_MHz": 183, "highest_NQR_line_MHz": 94.9}, "Au2": {"Vzz_1e21_V_per_m2": 13.4, "asymmetry": 0.19, "Vzz_axis": "along b", "isotope": "197Au", "quadrupole_coupling_size_MHz": 177, "highest_NQR_line_MHz": 89.1}, "Au3": {"Vzz_1e21_V_per_m2": 14.9, "asymmetry": 0.54, "Vzz_axis": "along b", "isotope": "197Au", "quadrupole_coupling_size_MHz": 198, "highest_NQR_line_MHz": 104}}}, "structure": {"cell": {"a": 12.218, "b": 4.47, "c": 15.608, "beta": 110.64}, "sites": [["Sr", "4i", 0.014, 0, 0.3785], ["Sr", "4i", 0.1027, 0, 0.922], ["Sr", "4i", 0.2376, 0, 0.2287], ["Mg", "4i", 0.2625, 0, 0.5853], ["Au", "4i", 0.3724, 0, 0.4554], ["Au", "4i", 0.3878, 0, 0.9237], ["Au", "4i", 0.4579, 0, 0.7607]], "relaxed_in": "r²SCAN", "starting_structure": "a calculated one from the Alexandria database"}, "ground_state": {"method": "r²SCAN", "program": "dft", "energy_above_hull_meV_per_atom": 23, "magnetic_order": "none"}, "notes_on_the_results": {"notes": ["By Löwdin's projections in the DFT code, Au1's d orbitals hold 9.75 electrons, and dxy + dx²−y² − (dxz + dyz)/2 − dz² is 0.00, with z along the axis of Vzz; Au2's d orbitals hold 9.72 electrons, and dxy + dx²−y² − (dxz + dyz)/2 − dz² is 0.00, with z along the axis of Vzz; Au3's d orbitals hold 9.72 electrons, and dxy + dx²−y² − (dxz + dyz)/2 − dz² is +0.01, with z along the axis of Vzz. These counts move charge from anions to cations, so they compare only between sites with like neighbours, and to about 0.03 electron. A positive imbalance makes Vzz more positive, but uneven p orbitals, which aren't counted, often outweigh it.", "The gradient at Au1, Au2 and Au3 is less sure than the known error says. Those of linear gold(I) were 11 to 38% too small, and those of square-planar gold(III) up to 1.9 mm/s off, most of all where the measured one is near zero.", "At Sr1, Sr2, Sr3 and Mg, a coarser mesh of k-points may change the gradient by up to a quarter, or by 0.04 × 10²¹ V/m² where it is small."]}, "run_times": {"this_property": ["r²SCAN single point with electric field gradients (14 atoms, 540 k-points): 30 s on 16 vCPUs (Intel Xeon).", "r²SCAN single point with electric field gradients on a coarser k-mesh as a check (14 atoms, 240 k-points): 65 s on 4 vCPUs (Intel Xeon).", "r²SCAN single point (14 atoms, 240 k-points): 33 s on 16 vCPUs (AMD EPYC).", "Together these used 21 vCPU-minutes."]}}